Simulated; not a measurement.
{"formula": "RbLiPu2Se4", "space_group": "Cmcm", "property": "effective masses", "method": {"name": "r²SCAN+rVV10 without spin–orbit coupling or phonons, as the bare bands' conductivity masses, averaged over each edge's carriers at 300 K", "program": "The DFT code and BoltzTraP2 26.3.1"}, "notes": ["A carrier's mass is the harmonic mean over directions.", "The distance to the next band is the least at one k-point, among the states within 0.1 eV of the edge.", "The moments are held in their order, which a real crystal may have lost at 300 K. Another order, even of nearly the same energy, can halve or double a heavy mass.", "Values are capped at 50 mₑ. A heavier mass is only rough, and the interpolation's noise can make it far too light.", "In reality an actinide's 5f bands are much changed by spin–orbit coupling and by correlation, which are left out, so the figures for any edge that is made of them are only a rough guide.", "The remaining notes are on the crystal's structure and ground state.", "A partly filled 5f shell has several states in r²SCAN, and a calculation can end in one that is up to 0.1 eV per atom above the lowest, with another gap and another ranking of the magnetic orders.", "r²SCAN puts the filled 5f levels of plutonium too high and the empty ones too low, so the real gap may be much wider than r²SCAN's.", "r²SCAN+rVV10 can choose the wrong magnetic order, or give one to a crystal that really has none."], "caution": "Some of these results are doubtful; see the notes after them.", "values": {"electron_mass_mₑ": 13, "electron_masses_by_direction_mₑ": {"along a": 5.2, "along c": 31, "along b": "over 50"}, "electron_density_of_states_mass_mₑ": 9.9, "effective_density_of_conduction_states_at_300_K_per_cm3": 7.8e+20, "distance_to_the_next_conduction_band_of_its_spin_eV": 0.0, "hole_mass_mₑ": 3.9, "hole_masses_by_direction_mₑ": {"along a": 2.0, "along c": 3.9, "along b": "over 50"}, "hole_density_of_states_mass_mₑ": 3.5, "effective_density_of_valence_states_at_300_K_per_cm3": 1.6e+20, "distance_to_the_next_valence_band_of_its_spin_eV": 0.0}, "structure": {"cell": {"a": 4.27, "b": 14.361, "c": 14.63}, "sites": [["Rb", "4c", 0, 0.1104, 0.25], ["Li", "4c", 0, 0.8364, 0.25], ["Pu", "8f", 0, 0.3682, 0.0596], ["Se", "4a", 0, 0, 0], ["Se", "4c", 0, 0.4275, 0.25], ["Se", "8f", 0, 0.2598, 0.6086]], "relaxed_in": "r²SCAN+rVV10", "starting_structure": "a calculated one from the Alexandria database"}, "ground_state": {"method": "r²SCAN+rVV10", "program": "dft", "energy_above_hull_meV_per_atom": 0, "magnetic_order": "antiferromagnetic", "kind_of_order_is_decided_in_this_method": false}, "notes_on_the_results": {"notes": ["Electrons: 5.16 mₑ along a, 31.4 along c and 88 along b, with a harmonic mean of 12.7. Their density-of-states mass, with all bands and valleys, is 9.89 mₑ. Two bands of one spin meet at the edge, to within 5 meV.", "Holes: 1.97 mₑ along a, 3.93 along c and 82 along b, with a harmonic mean of 3.88. Their density-of-states mass, with all bands and valleys, is 3.50 mₑ. At the edge's own wavevector, the next band of its spin lies 0.08 eV lower. Among the states within 0.1 eV of the edge, that vertical distance falls to zero.", "The gap of these bands, 0.69 eV, is well under HSE06's, 1.74, so their edges may be other states than the real ones, or have other shapes.", "The magnetic cell is twice as large as the crystal's primitive cell. That folds the bands, so the next band can be the same one, brought from another wavevector.", "The remaining notes are on the crystal's structure and ground state.", "The ground state's moments on plutonium are the spins alone, without the orbital moments that spin–orbit coupling brings. The real moments on plutonium, and their order, may be quite different, or they may vanish.", "The magnetic order is undecided, since the lowest states are too close to rank with confidence.", "The gap depends on the order: in r²SCAN+rVV10 and on the same k-points, another state, with a net moment of 10.0 μB per formula unit, has a gap that is 0.47 eV narrower.", "The ground state's band edges weren't searched for again with spin–orbit coupling, so its gap with that may be too wide."], "on_the_method": {"known_error": "We have no test on magnets or on bands as narrow as its electrons' and holes', whose masses depend strongly on the functional, and whose real carriers often hop as small polarons."}}, "run_times": {"this_property": ["r²SCAN+rVV10 single point with band energies, 8 runs (32 atoms, 48 k-points, spin-polarised): from 3.6 min to 18 min (both of those: bands at 160 k-points) on 16 vCPUs, summing to 75 min.", "BoltzTraP2, band interpolation and Boltzmann transport (32 atoms, 40 bands, 173 irreducible k-points): 5 s on 4 vCPUs (Intel Xeon).", "Together these used 20 vCPU-hours."]}}